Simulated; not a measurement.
{"formula": "Sr2Pd2Ge", "space_group": "C2/c", "property": "plasma frequency and Fermi velocity", "method": {"name": "r²SCAN", "program": "The DFT code and BoltzTraP2 26.3.1", "known_error": "In our tests on 28 metals, its plasma frequencies missed the measured ones by 13% in the median and were mostly too high, most of all in the magnets Fe and FeSn, at 1.7 and 2.6 times the measured."}, "notes": ["BoltzTraP2 interpolated the bands from 4991 irreducible k-points. The sums over the Fermi surface are at 300 K, without spin–orbit coupling. The plasma frequency is Drude's, unscreened. All electrons are taken to have one mean free path λ, which isn't calculated. Correlations that make electrons heavier are left out."], "caution": "The crystal's structure or ground state is in some doubt; see the notes after the results.", "structure": {"cell": {"a": 9.998, "b": 5.892, "c": 8.265, "beta": 102.19}, "sites": [["Sr", "8f", 0.152, 0.1302, 0.1517], ["Pd", "8f", 0.123, 0.3724, 0.5014], ["Ge", "4e", 0, 0.613, 0.25]], "relaxed_in": "r²SCAN", "starting_structure": "a calculated one from the Alexandria database"}, "values": {"plasma_frequency_eV": 2.62, "rms_fermi_velocity_1e5_m_per_s": 3.23, "resistivity_times_mean_free_path_1e-16_ohm_m2": 25.1, "lowest_plasma_frequency_eV": 2.14, "highest_plasma_frequency_eV": 3.35, "resistivity_times_mean_free_path_along_best_axis_1e-16_ohm_m2": 16.4, "resistivity_times_mean_free_path_along_worst_axis_1e-16_ohm_m2": 34.9}, "ground_state": {"method": "r²SCAN", "program": "dft", "energy_above_hull_meV_per_atom": 45, "magnetic_order": "none"}, "notes_on_the_results": {"notes": ["The plasma frequency is 3.35 eV at 7° from c, 2.20 at 7° from the normal to the bc plane and 2.14 along b, with a root mean square of 2.62. On their own k-mesh, these sums have 0.60 states per eV and atom at the Fermi level.", "The resistivity times λ is 16.4 × 10⁻¹⁶ Ω m² at 7° from c, 33.3 at 7° from the normal to the bc plane and 34.9 along b, with a harmonic mean of 25.1.", "The remaining notes are on the crystal's structure and ground state.", "The crystal lies 45 meV per atom above another structure of this formula, one built by analogy with a form of Ca₂Pd₂Ge, in space group Fdd2."]}, "run_times": {"this_property": ["r²SCAN single point with band energies, 13 runs (10 atoms, 196 k-points): from 13 s (bands at 88 k-points) to 51 s (bands at 1,247 k-points) on 16 vCPUs, summing to 6.2 min.", "BoltzTraP2, band interpolation and Boltzmann transport, 4 runs (10 atoms, 4 bands): from 2 s (88 irreducible k-points) to 18 s (1,800 irreducible k-points) on 4 vCPUs (AMD EPYC), summing to 26 s.", "BoltzTraP2, band interpolation and Boltzmann transport (10 atoms, 4 bands, 4,991 irreducible k-points): 61 s on 32 vCPUs (AMD EPYC).", "Together these used 2.2 vCPU-hours."]}}